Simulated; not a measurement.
{"formula": "Sc4Co2RuGa", "space_group": "R-3m", "property": "altermagnetism and spin splitting", "method": {"name": "r²SCAN", "program": "dft", "known_error": "Its classing of a given order agreed with a second analysis for all 137 antiferromagnets in our tests, so it is as sure as the calculated order and structure."}, "notes": ["The remaining notes are on the crystal's structure and ground state.", "r²SCAN puts the magnetic metals Cr, Fe and Co too low in energy beside many of their compounds, so one that has been made can seem unstable, most of all where that element is among its competing phases.", "r²SCAN can give a metal moments that are too large, or that the real one lacks, and can choose the wrong order."], "caution": "The crystal's structure or ground state is in some doubt; see the notes after the results.", "structure": {"cell": {"a": 4.555, "c": 22.362}, "sites": [["Sc", "6c", 0, 0, 0.1201], ["Sc", "6c", 0, 0, 0.3712], ["Co", "6c", 0, 0, 0.2487], ["Ru", "3a", 0, 0, 0], ["Ga", "3b", 0, 0, 0.5]], "relaxed_in": "r²SCAN", "starting_structure": "a calculated one from the Alexandria database"}, "values": {"is_altermagnet": false, "largest_spin_moment_within_a_sphere_μB": 1.47}, "ground_state": {"method": "r²SCAN", "program": "dft", "energy_above_hull_meV_per_atom": 14, "magnetic_order": "antiferromagnetic"}, "notes_on_the_results": {"notes": ["In the calculated order, spins are opposed in 1/3 of the Co–Co pairs at 4.52 Å and in 2/3 at 4.56 Å. The real crystal's pattern can be another.", "It isn't an altermagnet, since a translation takes one spin's atoms to the other's, which makes the two spins' bands the same at every k-point. None of the orders that were searched is one.", "The remaining notes are on the crystal's structure and ground state.", "In its magnetic order, a distortion shifts atoms by up to 0.02 Å, which is averaged out in the structure that is given."]}}